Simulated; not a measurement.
{"formula": "Pd2Ag3Au4", "space_group": "C2/m", "property": "Bader charges", "method": {"name": "r²SCAN, with Bader's analysis of the density", "program": "our DFT code", "known_error": "In our tests on over 100 crystals, our DFT code's and VASP's mean charges of an element differed by 0.01 e in the median, and by about 0.3 e at most, in perchlorates, where our DFT code's match a calculation with all the electrons."}, "notes": ["A Bader charge is not an oxidation state: in a salt it's usually smaller, and in an alloy it also counts how the atoms share the space.", "Our own script averages the atoms' charges, and gives any maximum of the density on a bond between two like atoms of a non-metal or metalloid to those atoms.", "Electrons between the atoms, as in an electride, count as an atom's unless the density has a maximum there.", "The values leave out spin–orbit coupling."], "structure": {"cell": {"a": 12.276, "b": 4.128, "c": 6.301, "beta": 108.69}, "sites": [["Pd", "4i", 0.3343, 0, 0.999], ["Ag", "2a", 0, 0, 0], ["Ag", "4i", 0.1132, 0, 0.6718], ["Au", "4i", 0.2232, 0, 0.3256], ["Au", "4i", 0.445, 0, 0.6689]], "relaxed_in": "r²SCAN", "starting_structure": "a calculated one from the Alexandria database"}, "values": {"mean_charges_e": {"Pd": -0.04, "Ag": 0.23, "Au": -0.16}, "mean_basin_volumes_Å3": {"Pd": 16.1, "Ag": 15.4, "Au": 18.3}}, "ground_state": {"method": "r²SCAN", "program": "our DFT code", "energy_above_hull_meV_per_atom": 10, "magnetic_order": "none"}, "notes_on_the_results": {"notes": ["The remaining notes are on the crystal's structure and ground state.", "Another structure of this formula, one from Alexandria in space group C2/m too but with its atoms arranged differently, lies 8 meV per atom below the crystal."]}, "run_times": {"this_property": ["Our DFT code, r²SCAN single point with Bader charges (9 atoms, 640 k-points): 24 s on 16 vCPUs (Intel Xeon)."]}}